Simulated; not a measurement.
{"formula": "KCaYBr6", "space_group": "P-31c", "property": "refractive index and optical absorption", "method": {"name": "r²SCAN+rVV10 by independent particles, moved to HSE06's gap, without excitons, local fields, phonons or spin–orbit coupling", "program": "dft", "known_error": "In our tests on 54 crystals with direct gaps over 1.2 eV, it missed the refractive index measured below the gap by 3% on average, while Abbe numbers were about a quarter too high, and absorption near the edge was often only half the measured."}, "notes": ["The onsets rest on HSE06's gap, which is too narrow in such halides, and leave out excitons, which lower a real edge and so take back part of that error. In our tests on five, that gap lay from 1.5 eV under the measured edge of absorption to 0.3 above it.", "The remaining notes are on the crystal's structure and ground state.", "The gap of a halide in r²SCAN+rVV10 is typically 25 to 35% too narrow, by our tests."], "caution": "Some of these results are doubtful; see the notes after them.", "values": {"refractive_index_at_long_wavelengths": 1.74, "electronic_permittivity": 3.02, "refractive_index_at_589_nm": 1.77, "refractive_index_at_589_nm_by_polarisation": {"across c": 1.77, "along c": 1.76}, "birefringence_at_long_wavelengths": 0.011, "birefringence_at_589_nm": 0.012, "abbe_number": 32, "onset_of_direct_absorption_at_1_per_μm_eV": 5.73, "onset_above_band_gap_eV": 0.07, "onset_of_direct_absorption_at_10_per_μm_eV": 5.82, "direct_absorption_at_589_nm_per_μm": 0, "efficiency_of_an_ideal_solar_cell_0.5_μm_thick_by_direct_absorption_percent": 0.0}, "structure": {"cell": {"a": 7.343, "c": 13.615}, "sites": [["K", "2b", 0, 0, 0], ["Ca", "2c", "1/3", "2/3", 0.25], ["Y", "2d", "2/3", "1/3", 0.25], ["Br", "12i", 0.0088, 0.3718, 0.6312]], "relaxed_in": "r²SCAN+rVV10", "starting_structure": "a calculated one from the Alexandria database"}, "ground_state": {"method": "r²SCAN+rVV10", "program": "dft", "energy_above_hull_meV_per_atom": 10, "magnetic_order": "none"}, "notes_on_the_results": {"notes": ["Every transition is moved up by 0.79 eV, which makes the least direct gap 5.71 eV, as in HSE06. The band gap in HSE06 is 5.67 eV, and without phonons nothing is absorbed between the two.", "The transition across r²SCAN+rVV10's least direct gap, at M, is forbidden or nearly so: its Kane energy 2|p|²/m is under 0.01 eV. The first transition at that point whose mean Kane energy is 1 eV or more lies 0.39 eV higher.", "The polarisations' onsets lie close together: their spread, from where one reaches 1 per μm to where all do, is 0.03 eV.", "Up to 13 eV, the mean ε₂, smoothed by 0.1 eV, has peaks of 3.9 at 6.3 eV, 4.6 at 8.9 eV and 2.8 at 12.7 eV.", "Spin–orbit coupling, which is left out, narrows the least direct gap by 0.07 eV, and may move the onsets by as much."]}, "run_times": {"this_property": ["HSE06 single point with band energies (18 atoms, 12 k-points, bands at 4 k-points): 45 s on 16 vCPUs (Intel Xeon).", "r²SCAN+rVV10 single point with independent-particle optics (18 atoms, 32 k-points, 200 bands, k·p interpolation between the k-points): 2.9 min on 4 vCPUs (Intel Xeon).", "r²SCAN+rVV10 single point with independent-particle optics (18 atoms, 32 k-points, 1 k-point for the optics, 78 empty bands): 68 s on 4 vCPUs (Intel Xeon).", "Together these used 28 vCPU-minutes."]}}